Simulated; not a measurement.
{"formula": "Sr2SnF8", "space_group": "Cm", "property": "band gap", "method": {"name": "HSE06, without phonons or spin–orbit coupling, but for the values that name the coupling", "program": "dft"}, "notes": ["The change that spin–orbit coupling makes to the gap is from HSE06 made self-consistent with it."], "structure": {"cell": {"a": 6.252, "b": 14.396, "c": 4.02, "beta": 125.55}, "sites": [["Sr", "4b", 0, 0.1691, 0], ["Sn", "2a", 0.4877, 0, 0.0624], ["F", "2a", 0.1696, 0, 0.0897], ["F", "2a", 0.6237, 0, 0.6804], ["F", "4b", 0.0042, 0.2716, 0.4955], ["F", "4b", 0.2699, 0.4039, 0.3077], ["F", "4b", 0.2839, 0.1106, 0.7415]], "relaxed_in": "r²SCAN", "starting_structure": "a calculated one from the Alexandria database"}, "values": {"band_gap_eV": 6.7, "gap_type": "direct", "valence_top_at": "Γ", "conduction_bottom_at": "Γ", "least_direct_gap_eV": 6.7, "band_gap_with_spin_orbit_eV": 6.7, "least_direct_gap_with_spin_orbit_eV": 6.7}, "ground_state": {"method": "r²SCAN", "program": "dft", "energy_above_hull_meV_per_atom": 36, "band_gap_eV": 5.31, "band_gap_with_spin_orbit_eV": 5.31, "magnetic_order": "none"}, "notes_on_the_results": {"notes": ["The remaining notes are on the crystal's structure and ground state.", "Another structure of this formula, one from Alexandria in space group C2/m, lies 28 meV per atom below the crystal."], "on_the_method": {"known_error": "In our tests on 19 halides to which it gave over 6 eV, HSE06 was 2 eV narrower than the measured gap on average."}}, "run_times": {"this_property": ["HSE06 single point with band energies (11 atoms, 40 k-points, bands at 6 k-points): 17 s on 16 vCPUs (AMD EPYC).", "HSE06 single point (11 atoms, 24 k-points): 8 s on 16 vCPUs (AMD EPYC).", "HSE06+SOC single point (11 atoms, 24 k-points): 47 s on 16 vCPUs (AMD EPYC).", "Together these used 19 vCPU-minutes."]}}